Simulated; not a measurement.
{"formula": "Mn2CoGaN", "space_group": "C2/m", "property": "altermagnetism and spin splitting", "method": {"name": "r²SCAN", "program": "dft", "known_error": "Its classing of a given order agreed with a second analysis for all 137 antiferromagnets in our tests, so it is as sure as the calculated order and structure."}, "notes": ["The remaining notes are on the crystal's structure and ground state.", "A non-collinear magnetic order, of which none was calculated, may be lower.", "r²SCAN can give a metal moments that are too large, or that the real one lacks, and can choose the wrong order."], "caution": "The crystal's structure or ground state is in some doubt; see the notes after the results.", "values": {"is_altermagnet": false, "largest_spin_moment_within_a_sphere_μB": 2.93}, "structure": {"cell": {"a": 5.546, "b": 5.507, "c": 3.864, "beta": 93.53}, "sites": [["Mn", "4e", 0.25, 0.25, 0], ["Co", "2c", 0, 0, 0.5], ["Ga", "2d", 0, 0.5, 0.5], ["N", "2a", 0, 0, 0]], "relaxed_in": "r²SCAN", "starting_structure": "a calculated one from the Alexandria database"}, "ground_state": {"method": "r²SCAN", "program": "dft", "energy_above_hull_meV_per_atom": 131, "magnetic_order": "antiferromagnetic"}, "notes_on_the_results": {"notes": ["In the calculated order, spins are parallel out to 2.75 Å, and opposed in all of the Mn–Mn pairs at 2.77 Å and in all of the Co–Mn pairs at 2.81 Å. The real crystal's pattern can be another.", "It isn't an altermagnet, since a translation takes one spin's atoms to the other's, which makes the two spins' bands the same at every k-point. None of the orders that were searched is one.", "The remaining notes are on the crystal's structure and ground state.", "The crystal's relaxation began in space group P4/mmm with 5 atoms in the primitive cell, and didn't keep that symmetry.", "Against the structure on which the magnetic orders were first compared, the lowest one's relaxation strains the crystal by up to 4.2%."]}}